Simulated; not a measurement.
{"formula": "Ca2PdIn8", "space_group": "P4/mmm", "property": "optical response and colour of a metal", "method": {"name": "r²SCAN", "program": "dft", "known_error": "In our tests on 21 metals, its reflectance near 633 nm missed the measured one by 4 percentage points in the median, but by 19 to 28 in copper, TiN and AuAl₂, and in an earlier test by 38 in VN."}, "notes": ["The spectrum is that of independent particles, without local fields or spin–orbit coupling. The free electrons' damping isn't calculated, but taken as 0.1 eV. The transitions between bands are smeared by 0.1 eV, and their lifetimes, which would smooth peaks and dips, are left out.", "A reflectance is a flat surface's at normal incidence, and the colour is that of its mirror reflection in daylight. They and ε are means over polarisations. The film is free-standing and has that mean ε, and the sunlight is AM1.5G. The sphere is far smaller than the wavelength, and a value for a range is a mean over photon energy.", "The lowest plasmon is taken as the first energy at which ε₁ rises through zero with an ε₂ under 2, or under 5 if that zero is sharp. The strongest peak of energy loss can lie far higher. Over 8 eV ε₁ often grazes zero, so the plasmon can be many eV wide, and another zero could have counted. Its energy hasn't been tested against measurement."], "values": {"unscreened_plasma_energy_of_free_electrons_eV": 5.47, "least_unscreened_plasma_energy_over_polarisations_eV": 4.74, "polarisation_of_plasmon_and_onset": "across c", "lowest_plasmon_eV": 11.51, "interband_onset_eV": null, "reflectance_percent": {"450 nm": 75, "550 nm": 76, "633 nm": 78, "650 nm": 78}, "permittivity_at_633_nm": {"ε1": -23, "ε2": 21}, "interband_ε2": {"0.5 eV": 87, "0.75 eV": 78, "1 eV": 63, "1.25 eV": 42, "1.5 eV": 40, "2 eV": 19, "3 eV": 7.8, "5 eV": 4.6}, "plasmonic_quality_−ε1/ε2_at_633_nm": 1.1, "colour_CIELAB": {"L*": 90, "a*": 0, "b*": 1, "C*": 1}, "sunlight_absorbed_by_an_opaque_piece_percent": 23, "daylight_through_a_10_nm_film_percent": 20, "width_of_hyperbolic_range_eV": 0.0, "absorption_of_a_small_sphere_in_water_um2_per_um3": {"400 to 700 nm": 12, "700 to 1350 nm": 2.5}, "mean_interband_ε2_from_800_to_2500_nm": 61}, "structure": {"cell": {"a": 4.704, "c": 12.14}, "sites": [["Ca", "2g", 0, 0, 0.3092], ["Pd", "1a", 0, 0, 0], ["In", "2e", 0, 0.5, 0.5], ["In", "2h", 0.5, 0.5, 0.3033], ["In", "4i", 0, 0.5, 0.1247]], "relaxed_in": "r²SCAN", "starting_structure": "a calculated one from the Alexandria database"}, "ground_state": {"method": "r²SCAN", "program": "dft", "energy_above_hull_meV_per_atom": 19, "magnetic_order": "none"}, "notes_on_the_results": {"notes": ["The free electrons' plasma energy is 5.47 eV (5.8 across c and 4.7 along c). The plasmon is given for light polarised across c, where the crystal conducts best. With the transitions between bands, the lowest plasmon lies at 11.51 eV, where that polarisation's ε₁ rises through zero and ε₂, with the free electrons' part, is 0.32.", "For light polarised across c, the ε₂ of the transitions between bands is already over 1 at 0.3 eV, the lowest energy that is looked at, so no onset is given. A clear window, in which it stays under 1 just above the plasmon, is looked for only where the plasmon lies under 5 eV.", "The absorption of a small sphere of it in water has no strong, clear peak between 0.5 and 5 eV, but rises to 115 μm² per μm³ by 5 eV. The sphere's plasmon needs ε₁ near −3.5 and a small ε₂."]}, "run_times": {"this_property": ["r²SCAN single point with independent-particle optics (11 atoms, 256 k-points, 128-point k-mesh for the optics, 164 bands, k·p interpolation between the k-points): 60 s on 4 vCPUs (AMD EPYC)."]}}